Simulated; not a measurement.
{"property": "adsorption energy", "adsorbate": "tBuNHNH2", "adsorbate_name": "tert-butylhydrazine", "adsorbate_formula": "C4H12N2", "surface": "α-cristobalite SiO₂(101) with 4.9 single silanols per nm²", "series": ["Adsorption of the hydrazines on α-cristobalite SiO₂(101) with 4.9 single silanols per nm², changing the alkyl groups", "Adsorption of tBuNHNH2 on the metals, nitrides and oxides that meet in selective deposition, changing the surface"], "definition": "The energy of the slab with one adsorbate, less those of the relaxed clean slab and the free adsorbate, so that a negative one means binding. It has no zero-point, thermal or spin–orbit term.", "method": "Plane-wave PAW DFT, with a dipole correction and Gaussian smearing of 0.01 eV, extrapolated to none. r²SCAN+rVV10 relaxed the slabs at a cutoff of 570 eV with the Γ point. rev-vdW-DF2, RPBE-D3, HSE06-D3 and ωB97M-V are self-consistent single points on those structures, at 510 eV (570 for ωB97M-V). D3 is the dftd3 library's, with zero damping for RPBE and Becke–Johnson damping for HSE06. The free adsorbate is in a box, at Γ, relaxed from a conformer that the learned potential OrbMol chose. The DFT code's cutoffs are the middle of a smooth edge, and its single points have its search for lower electronic states. The slab's runs have no spin, and that with the adsorbate was tested for a magnetic state.", "slab": "The slab was cut from the bulk crystal, with two sheets of tetrahedra. Its lowest layers are held at the bulk's places, and their cut bonds are capped with H. Its top was annealed with the learned potential PET-MAD-S 1.6, and r²SCAN+rVV10 then chose among several forms. Its cell has 64 O, 32 Si and 16 H, and one adsorbate on one side, which is 0.61 per nm².", "search": "The learned potential PET-MAD with D3 and another learned potential proposed poses from 240 starts and 48 further moves. DFT took a few steps in 10 trials, and went on to relax 4. The search was for the whole molecule, and didn't look for its reactions, whose products may lie much lower. Starts were put in contact, so a barrier may lie between the gas and a structure here.", "known_errors": "Against 14 measured energies of small molecules on hydroxylated silica, r²SCAN+rVV10 failed our check. It missed them by 0.51 eV on average (95% of their mean), mostly binding too strongly, and changes between like cases by 0.30 eV (326%). The other methods' errors in the energies were 83% in rev-vdW-DF2, 78% in RPBE-D3, 101% in HSE06-D3 and 93% in ωB97M-V. All but one of those cases set a powder against the best site of a small patch of glass, which has deep hollows and strained Si. They leave out additions across a Si–O bond, by a rule made after the first results. On quartz, the one crystal, r²SCAN+rVV10's error was 5%. In 76 adsorptions of molecules on silicon and, less often, its oxide and nitride, mostly weak ones, the mean differences from our values corrected to CCSD(T) were 8% (0.05 eV) for r²SCAN+rVV10, 10% for rev-vdW-DF2, 12% for ωB97M-V, 15% for RPBE-D3 and 17% for HSE06-D3. In 70 random cases, two searches that were at least as thorough as this one differed by over 0.05 eV in five (by up to 1.2 eV, or about 50%), and in a sixth only one of them found a minimum with the molecule whole. So a lower structure is missed in a few per cent or more. In 25 cases, 1.3 to 2 times the area moved the energy by 0.02 eV on average (1%), and 0.19 at most. In 27 cases on nine crystalline faces, a slab half as thick again moved it by 0.01 eV on average (1%) and 0.08 at most, but on rutile TiO₂(110) the thickness moved it by up to 0.3 eV (12%).", "adsorption_energy_eV": {"r²SCAN+rVV10": -1.06, "rev-vdW-DF2": -0.99, "RPBE-D3": -0.97, "HSE06-D3": -1.03, "ωB97M-V": -0.96}, "agreement": "The 5 functionals agree on the sign. They span 0.10 eV, or 9% of r²SCAN+rVV10's value.", "log10_of_the_desorption_rate_per_s": {"about": "Only an estimate, which takes the binding energy for the barrier. Its prefactor of 1e16 per second is assumed, and could be off by two or three powers of ten. Each 0.1 eV of error in the energy is about another, and r²SCAN+rVV10 mostly binds too strongly, so the true rate is probably higher, and may lie outside the range. A reaction may come first.", "150 °C": {"r²SCAN+rVV10": 3, "range_over_the_functionals": [3, 5]}, "300 °C": {"r²SCAN+rVV10": 7, "range_over_the_functionals": [7, 8]}}, "in_r²SCAN+rVV10": {"geometry": {"about": "A bond here is a distance within 0.4 Å of the sum of two covalent radii, or 0.3 Å with H.", "binding": "No atom of it is within bonding distance of the surface. It accepts 2 hydrogen bonds.", "hydrogen_bonds_ang": [{"surface O–H···N": 1.71}, {"surface O–H···N": 1.74}], "height_of_its_lowest_N_over_the_outermost_O_ang": 1.17, "largest_move_in_the_slab_but_for_H_ang": {"O": 0.51}, "shortest_distance_to_its_periodic_images_ang": 9.15}, "parts_of_the_energy_eV": {"straining_the_slab": 0.33, "straining_the_adsorbate": 0.07, "joining_the_two_in_those_shapes": -1.46}, "rVV10's_term_within_the_whole_eV": -0.23, "bader_charges_e": {"net_on_the_adsorbate's_atoms": 0.13, "at_its_closest_bonds_before_and_after": {"adsorbate N (which had bonds to 1 C, 1 H and 1 N)": [-0.68, -0.7], "surface H (which had bonds to 1 O)": [0.62, 0.65], "adsorbate N (which had bonds to 2 H and 1 N)": [-0.7, -0.73]}}, "dipole_of_the_free_adsorbate_debye": 1.56, "shift_of_the_vacuum_level_on_adsorption_eV": -0.76, "other_relaxed_structures": [{"binding": "No atom of it is within bonding distance of the surface. It donates 1 hydrogen bond and accepts 2 hydrogen bonds.", "energy_from_the_same_zero_eV": -1.01}], "structure": {"about": "In Å, from the slab's nearest atom, with z along the outward normal.", "cell_ang": [[12.857, 0.0, 0.0], [-2.052, 12.692, 0.0], [0.0, 0.0, 29.0]], "adsorbate": ["C 0.33 0.25 2.88", "C -1.05 -0.15 2.36", "C -1.81 -0.94 3.43", "C -1.84 1.09 1.95", "N -0.78 -0.98 1.16", "N -1.96 -1.55 0.58", "H 0.91 -0.62 3.17", "H 0.88 0.80 2.11", "H 0.22 0.89 3.76", "H -1.27 -1.86 3.69", "H -1.91 -0.34 4.33", "H -2.82 -1.20 3.10", "H -1.32 1.63 1.15", "H -2.84 0.83 1.60", "H -1.95 1.75 2.81", "H -0.14 -1.73 1.43", "H -1.64 -2.05 -0.25", "H -2.37 -2.25 1.20"], "nearest_atoms_of_the_slab": ["H 0.00 0.00 0.00", "H -2.85 -0.33 -0.28", "O -2.48 -1.83 -2.47", "O 0.54 -2.99 -0.90", "O 0.58 0.66 -0.47", "O -3.21 0.27 -1.00", "H -3.19 2.68 -0.54", "H 1.43 -2.72 -0.63", "Si -2.59 -3.38 -2.91", "O -1.12 -3.99 -2.68", "Si -3.33 -0.44 -2.45", "Si 0.42 -3.61 -2.41", "O -3.63 -4.18 -1.96", "O -3.51 3.58 -0.64", "O -0.80 2.00 -2.35", "Si 0.58 1.23 -1.96"]}}, "orbital_levels_from_the_vacuum_eV": {"about": "A thin slab's edges differ from a thick crystal's, and may be those of either face. An empty level within 1.2 eV of the vacuum is left out.", "r²SCAN+rVV10": {"clean_slab_over_the_whole_zone": {"highest_filled": -8.31, "lowest_empty": -1.59}, "free_adsorbate": {"highest_filled": -5.52}, "with_the_adsorbate_on_the_mesh": {"highest_filled": -6.34, "shares_of_those_on_the_adsorbate": [0.82]}}, "HSE06": {"clean_slab_over_the_whole_zone": {"highest_filled": -9.17, "lowest_empty": -1.4}, "free_adsorbate": {"highest_filled": -6.32}, "with_the_adsorbate_on_the_mesh": {"highest_filled": -7.11, "shares_of_those_on_the_adsorbate": [0.82]}}}, "runs_below": "They are those on the slab with its adsorbate, and any that ran out of memory. The references' had like inputs, and are left out with their warnings. The first steps were stopped after six on purpose, which the DFT code can call a failure.", "run_times": ["relaxations with a learned potential, and not DFT (130 atoms): 38 s on one shared H100.", "search for poses with the learned potential PET-MAD-S 1.6.0 and D3 (130 atoms): 1,386 s on 16 vCPUs (AMD EPYC).", "r²SCAN+rVV10 first steps from several poses in the DFT code, 3 runs (130 atoms): 159 to 498 s each on 8 vCPUs (AMD EPYC, Intel Xeon).", "r²SCAN+rVV10 relaxation, 4 runs (130 atoms): 138 to 410 s each on 8 vCPUs (AMD EPYC, Intel Xeon).", "r²SCAN+rVV10 single point, 2 runs (130 atoms): 117 to 193 s each on 8 vCPUs (AMD EPYC).", "rev-vdW-DF2 and RPBE single points (130 atoms): 62 s on 8 vCPUs (Intel Xeon).", "HSE06 single point (130 atoms): 14 s on one H200.", "ωB97M-V single point (130 atoms): 25 s on one H200."]}